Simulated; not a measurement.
{"material": "amorphous Ge₄₃Se₅₇", "family": "selector and phase-change alloys", "design": {"base": "Ge", "second": "Se", "second_percent": 57, "third": null, "third_percent": 0, "fourth": null, "fourth_percent": 0}, "nominal_atomic_percent": {"Ge": 43.0, "Se": 57.0}, "method": "One cell of this glass, which learned potentials quenched from the melt and DFT then relaxed. One cell's values scatter about the glass's. The melts were cooled under a load, which was chosen to bring six trial glasses near their measured densities. So fast a quench leaves more disorder than a real glass has, and the composition may really crystallise or unmix. VASP then calculated the cells in r²SCAN+rVV10 at one k-point, without spin. A learned potential proposes how the ions follow a strain or a field, and directions in which it slides are pinned. That can leave one cell's modulus a fifth too high. The moduli are Voigt's averages, an upper bound. Neighbours are counted within 0.4 Å of the sum of their covalent radii but not across four-membered rings, and their means are over the atoms. The mean bond length averages each kind of bond's median. The formation energy is from the elements' crystals and molecules, with no correction. The electrons' responses are plain r²SCAN's. The spectrum is of independent electrons on a finer mesh, with the empty bands raised by HSE06's shift. Tauc's line is fitted where α is 100,000 to 400,000 per cm. The index is at 1550 nm, from that spectrum alone. The index leaves out the defects' absorption, below the Tauc gap or under 0.25 eV in r²SCAN. A nearly gapless cell's index can be a fifth from the others'.", "check_against_measurements": {"summary": "Against measurements on chalcogenide films and glasses, this method's mean error, and its root-mean-square error in a change, were: density 3% low and 4% (32 cases, and 1 with no value); Young's modulus 14% low and 20% (32 cases); index 7% high and 11% (18 cases); dielectric constant κ 4% high and 24% (8 cases, and 2 with no value); Tauc gap 22% low and 29% (27 cases). Over amorphous materials of all sorts, they were 1% high and 2% for 50 bond lengths, and 1% high and 13% for 53 coordination numbers. Between like materials the Tauc gap did no better than predicting no change. There were too few cases to judge dielectric constant κ. No formation energy or thermal conductivity was compared.", "properties": {"density": {"bar": "met", "least_change_taken_as_resolved": "10%"}, "Young's modulus": {"bar": "missed, with an error in a change of 20%, against a bar of 13% and 44% for predicting no change", "least_change_taken_as_resolved": "22%"}, "refractive index": {"bar": "missed, with an error in a change of 11%, against a bar of 3.5% and 22% for predicting no change", "least_change_taken_as_resolved": "13%"}, "mean bond length": {"bar": "missed, with an error in a change of 2.7% among films, against a bar of 2% and 22% for predicting no change", "least_change_taken_as_resolved": "4%"}, "mean coordination number": {"bar": "missed, with an error in a change of 13% (15% among films), against a bar of 10% and 69% for predicting no change", "least_change_taken_as_resolved": "17%"}}, "failed": {"Tauc gap, between like materials": "an error in a change of 29%, against a bar of 9% and 24% for predicting no change"}}, "atoms_in_the_cell": {"Ge": 43, "Se": 57}, "density_g_per_cm3": 4.489, "youngs_modulus_gpa": 24.505, "mean_coordination": 2.82, "mean_bond_length_angstrom": 2.439, "formation_energy_ev_per_atom": -0.152, "static_dielectric_constant": 15.033, "refractive_index": 3.013, "tauc_gap_ev": 1.031, "bulk_modulus_gpa": 17.124, "shear_modulus_gpa": 9.713, "electronic_dielectric_constant": 8.592, "hse06_gap_between_levels_at_gamma_ev": 1.17, "failures": [], "structure_from_the_learned_potential": {"cubic_cell_side_angstrom": 13.99, "positions_angstrom": {"Ge": [[2.437, 5.64, 9.896], [8.635, 10.837, 3.407], [11.45, 9.918, 1.743], [2.407, 2.796, 4.714], [12.494, 3.214, 5.673], [11.353, 5.911, 7.843], [2.44, 0.374, 7.454], [6.954, 4.67, 2.412], [0.465, 1.364, 8.65], [5.412, 6.04, 7.688], [4.957, 11.8, 11.941], [2.461, 9.496, 0.175], [1.134, 2.115, 1.424], [2.743, 8.119, 6.904], [13.362, 0.328, 1.656], [9.549, 1.079, 5.319], [6.562, 5.543, 13.98], [0.197, 4.986, 13.134], [13.644, 1.521, 12.158], [5.38, 11.842, 1.422], [3.335, 2.943, 11.606], [10.38, 10.169, 10.896], [8.293, 6.389, 9.901], [6.47, 9.131, 9.388], [3.71, 10.464, 4.246], [6.251, 7.869, 1.835], [8.031, 2.873, 13.942], [9.947, 7.441, 3.472], [0.06, 8.822, 8.291], [2.056, 12.439, 5.93], [7.352, 13.989, 8.548], [9.456, 13.737, 2.091], [0.158, 11.924, 1.492], [4.167, 5.71, 4.166], [9.612, 12.824, 8.874], [4.298, 13.453, 8.857], [7.356, 13.366, 12.948], [11.164, 3.303, 1.97], [0.272, 10.469, 3.556], [8.859, 3.34, 8.34], [10.938, 10.198, 6.402], [12.067, 1.678, 7.629], [0.069, 8.277, 11.557]], "Se": [[8.514, 2.68, 2.354], [11.673, 4.678, 3.986], [10.97, 11.816, 3.121], [10.976, 13.519, 6.933], [7.627, 1.821, 6.924], [9.594, 4.802, 6.637], [2.033, 5.117, 4.991], [5.711, 3.172, 13.704], [4.102, 6.601, 2.001], [0.106, 6.683, 9.744], [3.903, 1.814, 6.264], [4.169, 7.826, 9.026], [4.889, 7.478, 5.631], [9.506, 8.716, 1.325], [0.169, 4.312, 1.431], [12.171, 7.99, 6.824], [8.081, 13.42, 4.206], [12.092, 0.574, 13.661], [13.847, 11.603, 5.636], [5.023, 13.841, 13.216], [13.36, 4.652, 7.441], [1.856, 1.481, 13.145], [7.262, 7.828, 11.406], [12.735, 8.65, 3.274], [12.712, 10.736, 13.94], [2.249, 9.016, 11.721], [11.674, 1.103, 3.207], [7.587, 7.394, 7.836], [3.216, 2.249, 2.516], [0.336, 1.742, 4.943], [7.36, 4.193, 9.96], [7.2, 11.815, 11.122], [10.625, 2.261, 9.486], [3.306, 11.79, 10.284], [12.86, 3.714, 11.627], [4.925, 10.006, 13.58], [8.853, 1.147, 12.536], [7.862, 11.895, 0.761], [13.95, 13.902, 10.453], [9.382, 10.422, 8.487], [10.681, 6.364, 10.096], [2.015, 3.109, 9.443], [3.562, 10.531, 6.676], [10.628, 12.693, 10.97], [8.963, 4.944, 13.434], [9.05, 9.161, 5.24], [5.971, 12.468, 7.412], [5.706, 1.089, 9.929], [5.845, 10.01, 3.322], [13.118, 7.123, 13.413], [3.111, 12.708, 3.797], [2.064, 8.91, 3.635], [2.513, 5.255, 12.446], [2.12, 12.003, 0.247], [5.626, 3.841, 4.284], [7.554, 6.668, 3.7], [12.918, 10.021, 10.313]]}}, "structure_relaxed_by_dft": {"cubic_cell_side_angstrom": 14.129, "positions_angstrom": {"Ge": [[2.55, 6.117, 10.595], [8.694, 11.055, 3.564], [11.563, 9.976, 1.823], [2.383, 2.791, 4.68], [12.447, 3.114, 5.698], [11.489, 5.841, 7.827], [2.358, 0.54, 7.529], [7.07, 4.75, 2.462], [0.59, 2.015, 8.671], [5.339, 6.088, 7.807], [4.938, 11.993, 12.035], [2.441, 9.535, 0.092], [1.181, 2.11, 1.313], [2.748, 8.277, 6.992], [13.537, 0.345, 1.55], [9.654, 1.0, 5.431], [6.713, 5.642, 14.118], [0.126, 5.02, 13.341], [13.967, 1.554, 12.2], [5.375, 11.943, 1.347], [3.73, 3.119, 11.397], [10.485, 10.339, 11.183], [8.444, 6.293, 9.849], [6.804, 9.168, 9.317], [3.723, 10.629, 4.278], [6.43, 7.982, 2.043], [8.101, 2.886, 14.092], [10.049, 7.627, 3.806], [14.123, 8.77, 8.431], [2.045, 12.637, 6.033], [7.459, 0.189, 9.108], [9.675, 13.803, 2.042], [0.146, 12.049, 1.539], [4.216, 5.773, 4.198], [9.48, 12.743, 8.819], [4.154, 13.77, 9.005], [7.447, 13.447, 13.152], [11.285, 3.343, 1.909], [0.294, 10.584, 3.612], [9.062, 3.232, 8.326], [11.046, 10.208, 6.764], [12.306, 1.34, 7.639], [14.041, 8.205, 11.687]], "Se": [[8.517, 2.712, 2.381], [11.739, 4.644, 3.967], [11.059, 11.891, 3.194], [10.931, 13.477, 6.836], [7.766, 1.713, 7.018], [9.707, 4.786, 6.64], [2.078, 5.135, 4.979], [5.813, 3.323, 13.771], [4.259, 6.732, 2.052], [0.102, 6.633, 9.851], [3.926, 1.732, 6.148], [4.201, 8.012, 9.013], [4.873, 7.52, 5.729], [9.682, 8.658, 1.497], [14.063, 4.172, 1.466], [12.27, 7.93, 6.842], [8.184, 13.542, 4.121], [12.384, 0.481, 13.607], [14.016, 11.655, 5.717], [5.117, 13.948, 13.468], [13.488, 4.65, 7.343], [1.987, 1.578, 13.233], [7.457, 7.788, 11.35], [12.914, 8.757, 3.344], [12.81, 10.832, 0.029], [2.083, 9.074, 11.773], [11.804, 1.086, 3.071], [7.659, 7.274, 7.801], [3.228, 2.34, 2.465], [0.281, 1.776, 4.81], [7.573, 4.08, 9.983], [7.201, 12.024, 11.225], [10.852, 2.189, 9.437], [3.209, 12.055, 10.476], [13.128, 3.729, 11.684], [4.896, 10.114, 13.594], [8.953, 1.094, 12.752], [7.906, 11.914, 0.774], [0.127, 0.207, 10.318], [9.504, 10.139, 8.828], [10.839, 6.274, 10.072], [2.529, 3.808, 9.407], [3.606, 10.73, 6.702], [10.778, 12.791, 10.827], [9.07, 4.952, 13.54], [9.066, 9.463, 5.48], [5.999, 12.868, 7.789], [5.158, 1.321, 10.312], [5.887, 10.167, 3.408], [12.959, 7.062, 13.473], [3.038, 12.866, 3.84], [2.117, 9.052, 3.585], [2.387, 5.437, 13.083], [2.095, 12.045, 0.247], [5.694, 3.926, 4.303], [7.694, 6.699, 3.895], [12.958, 9.99, 10.499]]}}, "run_times": ["melt and quench on a learned NEP in LAMMPS, and an anneal on PET-MAD-S 1.6, 6 runs (100 atoms): 814 to 898 s each on 4 vCPUs (Intel Xeon).", "r²SCAN+rVV10 relaxation in VASP, 6 runs (100 atoms): 328 to 1,260 s each on 16 vCPUs (AMD EPYC, Intel Xeon).", "r²SCAN response to a field in VASP, 4 runs (100 atoms): 1,115 to 2,307 s each on 16 vCPUs (AMD EPYC, Intel Xeon).", "r²SCAN+rVV10 force constants in VASP, 4 runs (100 atoms): 398 to 4,824 s each on 16 vCPUs (AMD EPYC, Intel Xeon).", "r²SCAN+rVV10 elastic constants in VASP, 6 runs (100 atoms): 654 to 1,059 s each on 16 vCPUs (AMD EPYC, Intel Xeon).", "HSE06 levels in VASP, 4 runs (100 atoms): 117 to 226 s each on 16 vCPUs (AMD EPYC, Intel Xeon).", "r²SCAN optical spectrum in VASP, 4 runs (100 atoms): 336 to 565 s each on 16 vCPUs (AMD EPYC, Intel Xeon)."]}